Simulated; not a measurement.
{"title": "H₂S(g) → SH* + H*, at the two atoms of one dimer (bare In and bare P) on InP(001)-2×4 with mixed dimers", "sort": "dissociative adsorption", "process": "epitaxy on InP from the vapour, or its doping, pretreatment or contamination", "equation": "H₂S(g) → SH* + H*", "surface": "InP(001)-2×4 with mixed dimers: one In–P dimer on a whole layer of paired In atoms. It is clean. The site is the two atoms of one dimer (In and P), which are bare. In the equation, * marks a group on the surface.", "molecules": ["hydrogen sulfide"], "series": [{"series": "dissociative adsorption, as the reaction changes (crystal: InP; face: (001)-2×4 with mixed dimers; cover of the other sites: none; at the two atoms of one dimer (bare In and bare P))", "what_changes": "the reaction", "here": "H₂S(g) → SH* + H*"}, {"series": "dissociative adsorption, as the crystal changes (reaction: H₂S(g) → SH* + H*; face: (001)-2×4 with mixed dimers; cover of the other sites: none; site: the two atoms of one dimer)", "what_changes": "the crystal", "here": "InP, at the two atoms of one dimer (bare In and bare P)"}, {"series": "dissociative adsorption, as the face changes (reaction: H₂S(g) → SH* + H*; crystal: InP; cover of the other sites: none)", "what_changes": "the face", "here": "(001)-2×4 with mixed dimers, at the two atoms of one dimer (bare In and bare P)"}], "method": {"slab": "The slab has 7 atomic layers, and was built at the bulk's r²SCAN+rVV10 lattice constants. Its lowest two layers are held, as is the underside's ending of H on three dangling bonds in four. The top's reconstruction and cover were chosen, and weren't tested against others. For this record DFT relaxed all but the 56 held atoms of the slab's 124 (In₅₀P₅₀H₂₄), in a periodic cell of 16.65 by 16.65 Å at 90° (2.77 nm²) that is 25 Å high.", "dft": "Plane-wave PAW DFT in our DFT code, with a cutoff of 510 eV (around which the plane waves fade out), the single k-point (0.25, 0.25), Gaussian smearing of 0.02 eV and a dipole correction. Each gas is one molecule in a box, at the same cutoff. Structures were converged on r²SCAN+rVV10's own forces, to 0.03 eV/Å unless a doubt says otherwise, by our optimiser, in which a learned potential only chooses the next point. Each energy is then a single point with a search for lower electronic states, magnetic ones included. The values in HSE06-D3(BJ), rev-vdW-DF2, RPBE and ωB97M-V are such single points on r²SCAN+rVV10's structures, and not those methods' own minima or saddles. RPBE has no dispersion term, so can put a state that dispersion binds, as it does a large adsorbed molecule, far too high.", "search": "Paths were searched with the potential PET-MAD (PET-MAD-S 1.6, learned from r²SCAN without spin), with D3(BJ) added. From 2 choices of reacting atoms it relaxed 97 poses with the bonds half made, tried to climb from 16 of them to saddles, and drove the bonds from 10 other starts, and found 21 paths, repeats included. The choices were of these sorts: SH goes to the In atom and H to the P atom; SH goes to the P atom and H to the In atom. One of the lowest paths was then tried in DFT. Each saddle has a negative curvature in DFT, and was followed down on both sides. A lower path, or another reaction altogether, may exist. Any barrier between the gas and the path's start wasn't searched for in DFT.", "zero_point_terms": "They are harmonic, from the vibrations of 9 atoms at and around the reacting bonds, with all the others held. Each is for r²SCAN+rVV10's own states, and needn't suit a method whose value is between others.", "warnings": "The optimiser's points go through the program's interface for dynamics, which can warn of a trajectory's energy whenever the search jumps to an unrelated structure. A real change of electronic state at a given structure shows against its single point, and is then listed as a doubt."}, "known_errors": ["This sort of step missed our check against measurements. Against 3 measured activation energies of hydrides' and HCl's sticking on Si(001) and Ge(001), with zero-point terms added and the lowest of our mechanisms for each, r²SCAN+rVV10 was off by 0.33 eV on average (98% of their mean size), and too low in each. On the same structures the error was 0.26 eV (77%) in HSE06-D3(BJ), 0.21 eV (62%) in rev-vdW-DF2, 0.19 eV (57%) in RPBE. An apparent activation energy of sticking is only a rough measure of the saddle's energy from the gas.", "In 94 random steps of this kind, a second search with two to four times the tries found a path more than 0.1 eV lower, or one with no barrier, in 6, where barriers averaged 1.0 eV. Six slower ones hadn't ended, and neither search can find a mechanism that wasn't among its routes.", "On our structures, mostly of non-metals, VASP's single points repeated 133 of r²SCAN+rVV10's barriers to 0.008 eV on average (1% of their mean size), and 159 reaction energies to 0.012 eV (1%). A finer k-mesh moved such values by under 0.01 eV on average (under 1%), and by 0.17 eV at most.", "Energies are electronic ones, extrapolated to no smearing, with no zero-point, thermal or entropy terms and no spin–orbit coupling. They hold for this slab and coverage, and the slab's size wasn't varied for this case."], "reacting_bonds": {"site_and_mechanism": "SH goes to the In atom and H to the P atom", "bonds_to_form": ["S125–In2", "H126–P3"], "bonds_to_break": ["S125–H126"]}, "outcome": "One saddle was found on the path.", "values": [{"quantity": "barrier", "definition": "The energy of the saddle less that of the adsorbed complex. The path itself starts 0.06 eV above the latter, and no barrier between those two was calculated.", "eV": {"r²SCAN+rVV10": 0.27, "HSE06-D3(BJ)": 0.36, "rev-vdW-DF2": 0.33, "RPBE": 0.21, "ωB97M-V": 0.57}, "agreement": "The slab's 4 methods with dispersion span 0.30 eV, or 111% of r²SCAN+rVV10's value.", "zero_point_term_to_add_eV": {"r²SCAN+rVV10": -0.08}}, {"quantity": "saddle's energy from the gas", "definition": "The energy of the saddle less that of the reactants apart. It's negative where the saddle lies below the gas's level.", "eV": {"r²SCAN+rVV10": -0.25, "HSE06-D3(BJ)": -0.22, "rev-vdW-DF2": -0.13, "RPBE": 0.15, "ωB97M-V": 0.06}, "agreement": "The slab's 4 methods with dispersion disagree on the sign, and span 0.31 eV, or 124% of r²SCAN+rVV10's value. RPBE, without dispersion, has the opposite sign to r²SCAN+rVV10.", "zero_point_term_to_add_eV": {"r²SCAN+rVV10": -0.04}}, {"quantity": "reverse barrier", "definition": "The energy of the saddle less that of the path's end.", "eV": {"r²SCAN+rVV10": 0.91, "HSE06-D3(BJ)": 0.98, "rev-vdW-DF2": 0.85, "RPBE": 0.92, "ωB97M-V": 1.24}, "agreement": "The slab's 4 methods with dispersion span 0.39 eV, or 43% of r²SCAN+rVV10's value.", "zero_point_term_to_add_eV": {"r²SCAN+rVV10": -0.08}}, {"quantity": "adsorption energy", "definition": "The energy of the adsorbed complex less that of the reactants apart. It's negative where the gas binds, before it reacts. Only places near the reacting sites were searched.", "eV": {"r²SCAN+rVV10": -0.52, "HSE06-D3(BJ)": -0.58, "rev-vdW-DF2": -0.46, "RPBE": -0.06, "ωB97M-V": -0.5}, "agreement": "The slab's 4 methods with dispersion agree on the sign, and span 0.12 eV, or 23% of r²SCAN+rVV10's value. RPBE, without dispersion, has the same sign as r²SCAN+rVV10.", "zero_point_term_to_add_eV": {"r²SCAN+rVV10": 0.04}}, {"quantity": "reaction energy", "definition": "The energy of the path's end less that of the reactants apart. It's negative where the step releases energy. The product is the minimum in which this path ends, and may not be the lowest.", "eV": {"r²SCAN+rVV10": -1.15, "HSE06-D3(BJ)": -1.2, "rev-vdW-DF2": -0.98, "RPBE": -0.77, "ωB97M-V": -1.17}, "agreement": "The slab's 4 methods with dispersion agree on the sign, and span 0.22 eV, or 19% of r²SCAN+rVV10's value. RPBE, without dispersion, has the same sign as r²SCAN+rVV10.", "zero_point_term_to_add_eV": {"r²SCAN+rVV10": 0.04}}], "rate_constants": {"about": "log₁₀ of rates in s⁻¹ over one saddle at one site, by harmonic transition-state theory. Each takes its method's energies, and r²SCAN+rVV10's quantum vibrations of the atoms that the zero-point terms cover, with those under 50 cm⁻¹ raised to that. The spread is that of the methods with dispersion. It isn't the whole error, since tunnelling, other paths, anharmonic motion and the other atoms' entropy are left out. None is given where a barrier is too low for the theory, or from a molecule that the method binds by under 3kT. They haven't been checked against measurements, and aren't rates of growth or etching.", "tables": [{"of": "From the gas over the saddle. It's for a free site and an ideal gas at 1 Torr, and holds while adsorbed molecules mostly desorb again. None is given where they would mostly fill the site.", "rates": [{"celsius": 400, "log10_per_second": {"r²SCAN+rVV10": 4.4, "HSE06-D3(BJ)": 4.2, "rev-vdW-DF2": 3.6, "RPBE": 1.5, "ωB97M-V": 2.1}, "spread_in_decades": 2.3}, {"celsius": 550, "log10_per_second": {"r²SCAN+rVV10": 4.1, "HSE06-D3(BJ)": 4.0, "rev-vdW-DF2": 3.4, "RPBE": 1.7, "ωB97M-V": 2.2}, "spread_in_decades": 1.9}, {"celsius": 700, "log10_per_second": {"r²SCAN+rVV10": 4.0, "HSE06-D3(BJ)": 3.8, "rev-vdW-DF2": 3.4, "RPBE": 1.9, "ωB97M-V": 2.4}, "spread_in_decades": 1.6}]}, {"of": "From the adsorbed complex over the saddle. The molecule can desorb instead, so this doesn't rank gases by how readily they react.", "rates": [{"celsius": 400, "log10_per_second": {"r²SCAN+rVV10": 10.0, "HSE06-D3(BJ)": 9.4, "rev-vdW-DF2": 9.7, "RPBE": null, "ωB97M-V": 7.9}, "spread_in_decades": 2.1}, {"celsius": 550, "log10_per_second": {"r²SCAN+rVV10": 10.3, "HSE06-D3(BJ)": 9.8, "rev-vdW-DF2": 10.0, "RPBE": null, "ωB97M-V": 8.5}, "spread_in_decades": 1.8}, {"celsius": 700, "log10_per_second": {"r²SCAN+rVV10": 10.5, "HSE06-D3(BJ)": 10.0, "rev-vdW-DF2": 10.2, "RPBE": null, "ωB97M-V": 9.0}, "spread_in_decades": 1.5}]}, {"of": "Backwards from the path's end over the saddle.", "rates": [{"celsius": 400, "log10_per_second": {"r²SCAN+rVV10": 6.0, "HSE06-D3(BJ)": 5.5, "rev-vdW-DF2": 6.5, "RPBE": 6.0, "ωB97M-V": 3.6}, "spread_in_decades": 2.9}, {"celsius": 550, "log10_per_second": {"r²SCAN+rVV10": 7.2, "HSE06-D3(BJ)": 6.8, "rev-vdW-DF2": 7.6, "RPBE": 7.1, "ωB97M-V": 5.2}, "spread_in_decades": 2.4}, {"celsius": 700, "log10_per_second": {"r²SCAN+rVV10": 8.0, "HSE06-D3(BJ)": 7.6, "rev-vdW-DF2": 8.3, "RPBE": 8.0, "ωB97M-V": 6.3}, "spread_in_decades": 2.0}]}]}, "states": {"about": "All of these are r²SCAN+rVV10's, unless a key names another method. An atom's number is its place in the cell, and a bonded neighbour is any atom within about 1.3 times the sum of the covalent radii, which at a saddle can be a mere contact. Energies count from the surface before the step, with any arriving gas far away. An imaginary wavenumber is from DFT's curvature along a direction that the optimiser's model gave, so its size is a lower limit. Stiff vibrations are the harmonic ones above 1300 cm⁻¹, of the atoms around the reacting bonds alone. A slab's gap and edges are those of the whole thin slab at its k-points, surface states and underside included, so they aren't the material's own. Those points omit Γ, so they can overstate even the slab's gap, and serve only to compare states. Where a molecule has no bound empty level, its LUMO is a state of its box. The dipole is the whole cell's, and is positive where its positive end is on top.", "in_order": [{"state": "the surface before the step", "is": "a minimum", "bonded_neighbours_Å": {"In2": "P3 2.56, In11 2.82, In10 2.82", "P3": "In15 2.56, In14 2.56, In2 2.56"}, "bader_charges_e": {"In2": 0.45, "P3": -0.83}, "gap_eV": {"r²SCAN+rVV10": 1.38, "HSE06-D3(BJ)": 1.7}, "band_edges_from_the_vacuum_eV": {"r²SCAN+rVV10": {"highest_filled": -4.67, "lowest_empty": -3.29}, "HSE06-D3(BJ)": {"highest_filled": -4.77, "lowest_empty": -3.07}}, "dipole_e_Å": 0.25}, {"state": "the arriving gas", "is": "a molecule of H₂S", "lengths_Å": {"S125–H126": 1.34}, "stiff_vibrations_per_cm": [2704, 2718], "bonded_neighbours_Å": {"S125": "H126 1.34, H127 1.34", "H126": "S125 1.34"}, "bader_charges_e": {"S125": 0.05, "H126": -0.03}, "homo_lumo_gap_eV": {"r²SCAN+rVV10": 6.17, "HSE06-D3(BJ)": 6.45}}, {"state": "the adsorbed complex", "is": "a minimum off the path, the lowest that was found with the gas whole, which may lie at another site", "energy_eV": -0.52, "lengths_Å": {"S125–H126": 1.35, "S125–In13": 3.07, "H126–In13": 3.27}, "stiff_vibrations_per_cm": [2623, 2632], "bonded_neighbours_Å": {"In13": "P29 2.65, P33 2.65, In14 3.05, S125 3.07", "S125": "H126 1.35, H127 1.35, In13 3.07", "H126": "S125 1.35"}, "bader_charges_e": {"In13": 0.56, "S125": -0.03, "H126": 0.03, "sum over the atoms from the gas": 0.04}, "gap_eV": {"r²SCAN+rVV10": 1.38, "HSE06-D3(BJ)": 1.71}, "dipole_e_Å": 0.26, "other_bonds_since_the_reactants": "In13–S125 formed"}, {"state": "the path's start", "is": "a minimum", "energy_eV": -0.46, "lengths_Å": {"S125–In2": 2.88, "H126–P3": 2.98, "S125–H126": 1.35}}, {"state": "the saddle", "is": "a saddle", "energy_eV": -0.25, "lengths_Å": {"S125–In2": 2.67, "H126–P3": 1.74, "S125–H126": 1.66}, "angles_deg": {"H126–S125–In2": 68, "S125–H126–P3": 148}, "imaginary_wavenumber_per_cm": 722, "stiff_vibrations_per_cm": [2693], "bonded_neighbours_Å": {"In2": "P3 2.64, S125 2.67, In11 2.81, In10 2.82", "P3": "H126 1.74, In15 2.56, In14 2.56, In2 2.64", "S125": "H127 1.34, H126 1.66, In2 2.67", "H126": "S125 1.66, P3 1.74"}, "bader_charges_e": {"In2": 0.54, "P3": -0.82, "S125": -0.31, "H126": 0.15, "sum over the atoms from the gas": -0.18}, "gap_eV": {"r²SCAN+rVV10": 1.38, "HSE06-D3(BJ)": 1.73}, "dipole_e_Å": 0.17}, {"state": "the path's end", "is": "a minimum", "energy_eV": -1.15, "lengths_Å": {"S125–In2": 2.44, "H126–P3": 1.42, "S125–H126": 3.95}, "stiff_vibrations_per_cm": [2402, 2689], "bonded_neighbours_Å": {"In2": "S125 2.44, P3 2.73, In10 2.83, In11 2.83", "P3": "H126 1.42, In15 2.60, In14 2.60, In2 2.73", "S125": "H127 1.34, In2 2.44", "H126": "P3 1.42"}, "bader_charges_e": {"In2": 0.65, "P3": -0.12, "S125": -0.44, "H126": -0.49, "sum over the atoms from the gas": -0.99}, "gap_eV": {"r²SCAN+rVV10": 1.35, "HSE06-D3(BJ)": 1.7}, "dipole_e_Å": -0.14}]}, "structures": {"about": "Positions in Å of the reacting groups and the atoms that hold them, with the vacuum along +z. The slab is periodic in its plane, so two bonded atoms may be printed a cell apart. The minima and saddles are r²SCAN+rVV10's.", "the path's start": "In2 8.39 7.37 15.61; P3 8.39 9.95 15.82; In10 6.07 6.28 14.44; In11 10.72 6.31 14.43; In14 6.48 10.33 14.16; In15 10.30 10.31 14.16; S125 8.43 7.18 18.49; H126 8.38 8.52 18.43; H127 9.77 7.17 18.55", "the saddle": "In2 8.39 7.24 15.74; P3 8.39 9.88 15.66; In10 6.08 6.27 14.45; In11 10.70 6.30 14.44; In14 6.37 10.34 14.16; In15 10.41 10.32 14.15; S125 8.38 7.95 18.31; H126 8.37 9.27 17.29; H127 9.72 8.00 18.38", "the path's end": "In2 8.38 7.04 16.05; P3 8.39 9.72 15.51; In10 6.17 6.28 14.46; In11 10.61 6.31 14.46; In14 6.29 10.34 14.12; In15 10.49 10.33 14.11; S125 8.27 6.95 18.49; H126 8.41 10.47 16.71; H127 9.56 7.28 18.64"}, "run_times": ["relaxations with the learned potential PET-MAD and D3(BJ) (124 atoms): 37 s on 8 vCPUs (AMD EPYC).", "search for the step's paths with the learned potential PET-MAD and D3(BJ) (127 atoms): 1,346 s on 16 vCPUs (Intel Xeon).", "r²SCAN+rVV10 relaxation in our DFT code, with the learned potential PET-MAD choosing the steps, 4 runs (124 to 127 atoms): 167 to 479 s each on 16 vCPUs (AMD EPYC 9755, Intel Xeon, Intel Xeon Platinum 8488C).", "r²SCAN+rVV10 single point in our DFT code, with a search for lower electronic states, 7 runs (124 to 127 atoms): 155 to 327 s each on 16 vCPUs (AMD EPYC, Intel Xeon).", "r²SCAN+rVV10 relaxation of a molecule in our DFT code, with the learned potential PET-MAD choosing the steps (3 atoms): 16 s on 8 vCPUs (AMD EPYC).", "r²SCAN+rVV10 single point of a molecule in our DFT code, with a search for lower electronic states (3 atoms): 17 s on 8 vCPUs (AMD EPYC).", "r²SCAN+rVV10 search for saddles and their ends in our DFT code, with the learned potential PET-MAD choosing the steps (127 atoms): 761 s on 16 vCPUs (Intel Xeon).", "rev-vdW-DF2 single point of a molecule in our DFT code, with a search for lower electronic states (3 atoms): 11 s on 8 vCPUs (AMD EPYC).", "RPBE single point of a molecule in our DFT code, with a search for lower electronic states (3 atoms): 8 s on 8 vCPUs (AMD EPYC).", "HSE06-D3(BJ) single point of a molecule in our DFT code, with a search for lower electronic states (3 atoms): 14 s on 8 vCPUs (AMD EPYC).", "ωB97M-V single point of a molecule in our DFT code, with a search for lower electronic states (3 atoms): 28 s on 8 vCPUs (AMD EPYC).", "rev-vdW-DF2 single point in our DFT code, with a search for lower electronic states (124 atoms): 547 s on 16 vCPUs (Intel Xeon).", "RPBE single point in our DFT code, with a search for lower electronic states (124 atoms): 183 s on 16 vCPUs (Intel Xeon).", "HSE06-D3(BJ) single point in our DFT code, with a search for lower electronic states (124 atoms): 882 s on 16 vCPUs (AMD EPYC 9R45).", "a run of our DFT code that needed more memory, 2 runs (124 to 127 atoms): 896 to 1,661 s each on 16 vCPUs (AMD EPYC, Intel Xeon).", "ωB97M-V single point in our DFT code, with a search for lower electronic states (124 atoms): 3,692 s on 32 vCPUs (Intel Xeon).", "rev-vdW-DF2 single points on 3 structures in our DFT code, with a search for lower electronic states (127 atoms): 464 s on 16 vCPUs (Intel Xeon).", "RPBE single points on 3 structures in our DFT code, with a search for lower electronic states (127 atoms): 521 s on 16 vCPUs (Intel Xeon).", "HSE06-D3(BJ) single points on 3 structures in our DFT code, with a search for lower electronic states (127 atoms): 8,063 s on 16 vCPUs (AMD EPYC 9755).", "ωB97M-V single points on 3 structures in our DFT code, with a search for lower electronic states (127 atoms): 11,297 s on 32 vCPUs (AMD EPYC 9755).", "r²SCAN+rVV10 force constants by finite differences in our DFT code, 4 runs (124 to 127 atoms): 1,007 to 2,814 s each on 16 vCPUs (AMD EPYC, AMD EPYC 9755, Intel Xeon).", "r²SCAN+rVV10 force constants by finite differences in our DFT code (3 atoms): 31 s on 8 vCPUs (AMD EPYC)."]}